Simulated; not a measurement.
{"formula": "Sr2MgTeO6", "space_group": "Fm-3m", "property": "band gap under pressure", "method": {"name": "r²SCAN, from cells of slightly less and more volume with the shape and atoms relaxed, at 0 K", "program": "dft", "known_error": "In our tests of r²SCAN on nine mostly stiff crystals without moments, the gap's dE/d ln V was on average 1.0 eV from the measured one and its dE/dP 7 meV per GPa, though a soft crystal's error per GPa can be many times that."}, "notes": ["The slopes leave out spin–orbit coupling, which can change them.", "The remaining notes are on the crystal's structure and ground state.", "The gap in r²SCAN is typically 20 to 30% too narrow, by our tests."], "values": {"gap_slope_with_pressure_meV_per_GPa": 62.7, "gap_slope_with_log_volume_eV": -8.53, "least_direct_gap_slope_with_log_volume_eV": -8.53, "hydrostatic_bulk_modulus_GPa": 136}, "structure": {"cell": {"a": 7.922}, "sites": [["Sr", "8c", 0.25, 0.25, 0.25], ["Mg", "4a", 0, 0, 0], ["Te", "4b", 0.5, 0.5, 0.5], ["O", "24e", 0.2585, 0, 0]], "relaxed_in": "r²SCAN", "starting_structure": "a calculated one from the Open Quantum Materials Database"}, "ground_state": {"method": "r²SCAN", "program": "dft", "energy_above_hull_meV_per_atom": 0, "band_gap_eV": 3.44, "band_gap_with_spin_orbit_eV": 3.44, "magnetic_order": "none"}, "notes_on_the_results": {"notes": ["With 2% less and more volume (steps of 0.02 in ln V), and the shape and atoms relaxed, the pressure changes by +2.84 and −2.59 GPa, which is a bulk modulus of 136 GPa.", "The r²SCAN gap changes by +173 meV when squeezed and by −168 meV when stretched, so dE/d ln V is −8.53 eV and dE/dP is 62.7 meV per GPa.", "The gap stays direct, so the least direct gap has nearly the same slope."]}, "run_times": {"this_property": ["r²SCAN relaxation in a fixed cell, 3 runs (10 atoms, 7×7×7 k-mesh): from 8 s (1 step) to 12 s (3 steps) on 4 vCPUs (AMD EPYC), summing to 31 s.", "r²SCAN single point with band energies, 3 runs (10 atoms, 4×4×4 k-mesh): from 6 s (bands at 20 k-points) to 7 s (bands at 22 k-points) on 4 vCPUs (AMD EPYC), summing to 20 s.", "Together these used 3.4 vCPU-minutes."]}}